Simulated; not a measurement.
{"formula": "Sc8CoPd2", "space_group": "C2/m", "property": "magnetic ground state among collinear orders", "method": {"name": "r²SCAN", "program": "dft", "known_error": "On metals of V to Ni other than oxides and halides in our tests, it told rightly whether a magnet has a net moment or is an antiferromagnet in 82 of 96, made strong magnets' net moments 14% too large on average, and gave moments to 13 of 22 that have no magnetic order. Its competing phases and elements may have used any of our builds. Put on one zero, their energies agreed within 0.13 meV per atom in nine of ten, but about one magnetic run in fifty ended in another state."}, "notes": ["The moments are spins alone, and a site's is that within a sphere whose radius is about 0.4 of its atom's shortest bond.", "A label such as Sc1 counts that element's sites, in the structure's order.", "Moments that are too large can reverse the polarisation's sign, as they do in iron.", "r²SCAN puts the magnetic metals Cr, Fe and Co too low in energy beside many of their compounds, so one that has been made can seem unstable, most of all where that element is among its competing phases.", "In our tests r²SCAN made most magnetic metals' net moments too large, a few by over half. A weak moment can be several times too large, and even a large one may not be real."], "caution": "Some of these results are doubtful; see the notes after them.", "structure": {"cell": {"a": 15.828, "b": 4.762, "c": 6.327, "beta": 109.19}, "sites": [["Sc", "4i", 0.0951, 0, 0.4368], ["Sc", "4i", 0.1632, 0, 0.9616], ["Sc", "4i", 0.3031, 0, 0.7045], ["Sc", "4i", 0.4717, 0, 0.2071], ["Co", "2a", 0, 0, 0], ["Pd", "4i", 0.3181, 0, 0.3042]], "relaxed_in": "r²SCAN", "starting_structure": "a calculated one from the Alexandria database"}, "values": {"magnetic_order": "ferrimagnetic", "kind_of_order_is_decided_in_this_method": true, "net_moment_μB_per_formula_unit": 0.17, "magnetisation_T": 0.009, "site_moments_μB": {"Sc1": 0.06, "Sc2": 0.1, "Sc3": 0.05, "Sc4": 0.07, "Co": -1.16}, "spin_polarisation_at_fermi_level_percent": -27, "list_of_orders": [{"order": "parallel spins on Co", "energy_meV_per_magnetic_atom": 0}, {"order": "spins opposed in half of the Co–Co pairs at 4.76 Å, none at 6.33 Å and 1/4 at 8.26 Å", "energy_meV_per_magnetic_atom": 8.3}, {"order": "spins opposed in none of the Co–Co pairs at 4.76 Å, none at 6.33 Å and all at 8.26 Å", "energy_meV_per_magnetic_atom": 10.7}, {"order": "spins opposed in all of the Co–Co pairs at 4.76 Å, none at 6.33 Å and half at 8.26 Å", "energy_meV_per_magnetic_atom": 13.4}]}, "ground_state": {"method": "r²SCAN", "program": "dft", "energy_above_hull_meV_per_atom": 20}, "notes_on_the_results": {"notes": ["By their coarse meshes of k-points, the list's energies can be several meV off.", "The polarisation is averaged over about 0.1 eV, and is negative since it favours the minority spin.", "The sites' moments are largely cancelled by an opposed spin that is spread over the other atoms and between them.", "This is the lowest state found from eight collinear starts. The list's distances and energies, per Co, are from rougher runs with fewer k-points, on the structure relaxed from parallel spins. With the full k-points, and relaxed only where that promised a gain, the best other state of short period whose large spins aren't parallel (spins opposed in none of the pairs at 4.76 Å, none at 6.33 Å and all at 8.26 Å) lies 11.2 meV per Co higher. An order that turns over less often, as with two layers up and two down, or unevenly, as with one spin in four, lies closer to parallel spins, at +8.8 meV per Co with the full k-points, but isn't counted as the best other state. The list leaves out further states, from +20 up."]}}